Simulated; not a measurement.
{"formula": "CaS", "space_group": "Fm-3m", "property": "point defect", "of": {"defect": "interstitial Li"}, "method": {"name": "HSE06 supercell at one k-point, with the atoms held where r²SCAN left them after a search in PBEsol, and corrected for its size", "program": "VASP 6.6.1, with our DFT code for the band gap and the permittivities, and pydefect 0.10.1 for the correction", "known_error": "This sort of defect wasn't checked systematically, but donors' levels deeper than 0.1 eV were 0.3 eV from measured ones on average, and anion vacancies' 0.5 eV."}, "notes": ["Charges from +1 to −1 were calculated, in a supercell of 54 atoms whose images lie 12.1 Å apart. There, at one mean-value k-point, away from Γ, VASP relaxed four defect structures with PBEsol, and then, with r²SCAN, the best at each charge that the defect held. A relaxation stops, often at its first step in the second functional, once it is predicted to gain under 4 meV more in the first or 8 meV in the second, and that gain is counted. One that runs out of steps may have up to 50 meV left. The size correction (after Kumagai and Oba) uses a static permittivity of 10.8.", "Only the nearest neighbours are listed, so longer bonds may be left out.", "The remaining notes are on the crystal's structure and ground state.", "The gap in r²SCAN is typically 20 to 30% too narrow, by our tests."], "caution": "Some of these results are doubtful; see the notes after them.", "structure": {"cell": {"a": 5.696}, "sites": [["Ca", "4a", 0, 0, 0], ["S", "4b", 0.5, 0.5, 0.5]], "relaxed_in": "r²SCAN", "starting_structure": "a measured one from the Crystallography Open Database"}, "values": {"host_band_gap_eV": 3.42, "stable_charges": [1, 0], "transition_levels": [{"charges": "+1/0", "above_valence_band_eV": 3.37, "below_conduction_band_eV": 0.05, "kind": "shallow donor"}]}, "ground_state": {"method": "r²SCAN", "program": "our DFT code", "energy_above_hull_meV_per_atom": 0, "magnetic_order": "none"}, "notes_on_the_results": {"notes": ["VASP then ran HSE06 on two of the defect's structures and on the perfect cell, with the atoms held. Those are the states that were stable in r²SCAN or might become so, and the hybrid hasn't tested any other charge. The valence-band top is the perfect cell's highest level, moved by r²SCAN's step from its k-point to the true top, and the gap of 3.4 eV is HSE06's by our DFT code.", "As the Fermi level rises through the gap, the defect's charge goes from +1 to 0. (+1/0) is shallow: no deeper state of its electron was found, and a hydrogen-like model with a calculated band mass of 0.42 free-electron masses binds it by roughly 0.05 eV. No negative state was found to be stable in the gap.", "Counting from the valence-band top, the study from r²SCAN's energies, in the same gap, has (+1/0) shallow, about 0.05 eV from the conduction-band bottom by a hydrogen-like model.", "At a charge of +1, it has 4 S at 2.37 Å and 4 Ca at 2.70 Å.", "In HSE06 some of the charge is in a band at a charge of 0, so that state is left out.", "These further numbers aren't settled. A state at a charge of 0 isn't counted, since some of the charge is in a band. If it is counted, then by HSE06's own states, at +1 and 0, (+1/0) lies 0.15 eV inside the conduction band. The energy of so spread an electron depends on the cell. At its one k-point, the perfect crystal's lowest empty level lies 0.47 eV above the conduction-band bottom, and the electron gains up to 0.10 eV by exchange with itself.", "A shallow level's depth isn't the hybrid's own, since the model takes its mass and permittivity from the study in r²SCAN. HSE06 often makes so wide a gap too narrow, by a few tenths of an eV or, in the widest, by over 2 eV, so levels may lie further from one edge or both than is given, and one just inside the true gap may be missed."]}, "run_times": {"this_property": ["Our DFT code, r²SCAN single point (2 atoms, 6×6×6 k-mesh): 4 s on 4 vCPUs (AMD EPYC).", "Our DFT code, HSE06 single point (2 atoms, 6×6×6 k-mesh): 4 s on 16 vCPUs (AMD EPYC).", "Our DFT code, r²SCAN single point with band energies (2 atoms, 7×7×7 k-mesh, bands at 4 k-points): 4 s on 4 vCPUs (AMD EPYC).", "Our DFT code, r²SCAN DFPT Γ-point phonons, permittivity and Born charges with their ground state (2 atoms, 6×6×6 k-mesh, further k-points of its own for the field's response): 8 s on 4 vCPUs (AMD EPYC).", "pydefect, finite-size charge corrections, 5 runs: 2 to 3 s each on 4 vCPUs (AMD EPYC), summing to 11 s.", "Its runs, timed or not, include those on the perfect crystal, and the semilocal search for the defect's structures."]}}